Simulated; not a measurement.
{"formula": "BiCuS2", "space_group": "Pm", "property": "refractive index and optical absorption", "method": {"name": "r²SCAN by independent particles, moved to HSE06's gap, without excitons, local fields, phonons or spin–orbit coupling", "program": "dft", "known_error": "In our tests on 54 crystals with direct gaps over 1.2 eV, it missed the refractive index measured below the gap by 3% on average, while Abbe numbers were about a quarter too high, and absorption near the edge was often only half the measured."}, "notes": ["If p, d or f levels of Bi form a band edge, spin–orbit coupling mixes them, which can brighten a weak or forbidden transition, though not one that parity forbids, and can shrink the spread between polarisations.", "The onsets share the error of HSE06's gap. In our tests on 80 compounds of Cu or Ag, HSE06 missed the measured gap by 0.35 eV on average, and was usually too narrow.", "Coordinates of k are in the reciprocal axes of the conventional cell.", "The remaining notes are on the crystal's structure and ground state.", "The ground state's two gaps alone don't show whether spin–orbit coupling has inverted the bands.", "r²SCAN puts Cu's and Ag's filled d levels too high, so such a compound's gap is typically 0.6 to 1.1 eV too narrow, and can close."], "caution": "Some of these results are doubtful; see the notes after them.", "values": {"refractive_index_at_long_wavelengths": 3.34, "electronic_permittivity": 11.1, "refractive_index_at_589_nm": 4.3, "refractive_index_at_589_nm_by_polarisation": {"at 44° from a": 4.08, "along b": 4.13, "at 29° from c": 4.67}, "birefringence_at_long_wavelengths": 0.44, "birefringence_at_589_nm": 0.586, "abbe_number": null, "onset_of_direct_absorption_at_1_per_μm_eV": 1.46, "onset_above_band_gap_eV": 0.43, "onset_of_direct_absorption_at_10_per_μm_eV": 2.02, "direct_absorption_at_589_nm_per_μm": 12, "efficiency_of_an_ideal_solar_cell_0.5_μm_thick_by_direct_absorption_percent": 20.1}, "structure": {"cell": {"a": 3.884, "b": 4.037, "c": 5.91, "beta": 105.14}, "sites": [["Bi", "1a", 0, 0, 0], ["Cu", "1b", 0.3584, 0.5, 0.4714], ["S", "1a", 0.4314, 0, 0.656], ["S", "1b", 0.7652, 0.5, 0.2262]], "relaxed_in": "r²SCAN", "starting_structure": "a calculated one from the Alexandria database"}, "ground_state": {"method": "r²SCAN", "program": "dft", "energy_above_hull_meV_per_atom": 55, "magnetic_order": "none"}, "notes_on_the_results": {"notes": ["Every transition is moved up by 0.51 eV, which makes the least direct gap 1.42 eV, as in HSE06. The band gap in HSE06 is 1.03 eV, and without phonons nothing is absorbed between the two.", "The transition across r²SCAN's least direct gap, at the zone-boundary point k = (0, 0, 0.5), is weak: its Kane energy 2|p|²/m is 0.68 eV, as a mean over polarisations. The first transition at that point whose mean Kane energy is 1 eV or more lies 1.89 eV higher.", "Some polarisation reaches 1 per μm at 1.43 eV, and at 1.75 eV all of them do, a spread of 0.32 eV. The first polarisation lies at 32° from a and the last along b, 90° apart.", "Up to 8 eV, the mean ε₂, smoothed by 0.1 eV, has peaks of 15 at 2.7 eV, 11 at 4.4 eV and 9.4 at 6.1 eV.", "Light of 589 nm lies above the direct gap, so the index there is the real part of a complex one, which we haven't tested and which can change fast with the wavelength. The mean index rises by 0.1411 from 656 to 486 nm, for an Abbe number of 23.5, which doesn't count, since the crystal absorbs at or near those wavelengths.", "Sunlight (AM1.5G) offers 46.5 mA/cm² above the band gap of 1.03 eV, of which a film 500 nm thick on a mirror, with no reflection at its front, absorbs 30.0 by direct transitions. With only the radiative loss of a perfect absorber with that gap, a film's efficiency would be 20.1%. With so indirect a gap a real film also absorbs with a phonon's help, as silicon does, and could be far more efficient.", "Spin–orbit coupling, which is left out, narrows the least direct gap by 0.21 eV, and may move the onsets by as much.", "The remaining notes are on the crystal's structure and ground state.", "The crystal lies 55 meV per atom above another structure of this formula, a measured one (COD 9003581) in space group Pnma."]}, "run_times": {"this_property": ["HSE06 single point with band energies (4 atoms, 200 k-points, bands at 5 k-points): 15 s on 16 vCPUs (AMD EPYC).", "r²SCAN single point with independent-particle optics (4 atoms, 378 k-points, 189-point k-mesh for the optics, 41 bands, k·p interpolation between the k-points): 32 s on 4 vCPUs (AMD EPYC).", "r²SCAN single point with independent-particle optics (4 atoms, 378 k-points, 1 k-point for the optics, 7 empty bands): 21 s on 4 vCPUs (AMD EPYC).", "Together these used 7.5 vCPU-minutes."]}}